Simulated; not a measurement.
{"formula": "Li3Rh2NpSe6", "space_group": "C2/m", "property": "band gap", "method": {"name": "HSE06, without phonons or spin–orbit coupling", "program": "dft", "known_error": "We have no test on such magnets, and in our tests on four magnetic dioxides of actinides HSE06 missed the measured gap by 0.3 eV on average."}, "notes": ["Whether the gap is direct is judged in the zone of the magnetic cell, which is twice as large as the crystal's primitive cell and folds its bands.", "Spin–orbit coupling, which is left out, splits a partly filled f shell, and may change this gap markedly.", "The remaining notes are on the crystal's structure and ground state.", "A partly filled 5f shell has several states in r²SCAN, and a calculation can end in one that is up to 0.1 eV per atom above the lowest, with another gap and another ranking of the magnetic orders.", "The ground state's moments on neptunium are the spins alone, without the orbital moments that spin–orbit coupling brings. The real moments on neptunium, and their order, may be quite different, or they may vanish.", "r²SCAN puts the filled 5f levels of neptunium too high and the empty ones too low, so the real gap may be much wider than r²SCAN's.", "r²SCAN can choose the wrong magnetic order, or give one to a crystal that really has none."], "caution": "The crystal's structure or ground state is in some doubt; see the notes after the results.", "structure": {"cell": {"a": 6.485, "b": 11.206, "c": 6.866, "beta": 108.36}, "sites": [["Li", "2a", 0, 0, 0], ["Li", "4g", 0, 0.3395, 0], ["Rh", "4h", 0, 0.167, 0.5], ["Np", "2d", 0, 0.5, 0.5], ["Se", "4i", 0.2064, 0, 0.7354], ["Se", "8j", 0.2359, 0.1869, 0.2669]], "relaxed_in": "r²SCAN", "starting_structure": "a calculated one from the Alexandria database"}, "values": {"band_gap_eV": 1.24, "gap_type": "indirect", "least_direct_gap_eV": 1.35, "band_gap_with_spin_orbit_eV": null}, "ground_state": {"method": "r²SCAN", "program": "dft", "energy_above_hull_meV_per_atom": 41, "band_gap_eV": 0.45, "band_gap_with_spin_orbit_eV": 0.34, "magnetic_order": "antiferromagnetic"}, "notes_on_the_results": {"notes": ["HSE06 with spin–orbit coupling isn't set up here for magnets. The change that the coupling makes in r²SCAN would leave a gap of 1.13 eV, but what it does to this partly filled shell there needn't hold in HSE06.", "The remaining notes are on the crystal's structure and ground state.", "The ground state's band edges weren't searched for again with spin–orbit coupling, so its gap with that may be too wide."]}, "run_times": {"this_property": ["HSE06 single point with band energies, 2 runs (24 atoms, 18 k-points, bands at 11 k-points, spin-polarised): 61 min to 2.6 h each on 16 vCPUs (Intel Xeon).", "PBEsol+U single point, 2 runs (24 atoms, 8 k-points, spin-polarised): 18 to 68 s each on 4 vCPUs (Intel Xeon).", "PBEsol+U single point (24 atoms, 8 k-points, spin-polarised): 4.0 min on 16 vCPUs (Intel Xeon).", "PBEsol+U search for the lowest filling of the orbitals (24 atoms, 8 k-points, spin-polarised, light settings): 5.3 min on 4 vCPUs (Intel Xeon).", "Together these used 60 vCPU-hours."]}}